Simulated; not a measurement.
{"formula": "La2Pd3Sb", "space_group": "P6_3/mmc", "property": "plasma frequency and Fermi velocity", "method": {"name": "r²SCAN", "program": "The DFT code and BoltzTraP2 26.3.1", "known_error": "In our tests on 28 metals, its plasma frequencies missed the measured ones by 13% in the median and were mostly too high, most of all in the magnets Fe and FeSn, at 1.7 and 2.6 times the measured."}, "notes": ["BoltzTraP2 interpolated the bands from 15264 irreducible k-points. The sums over the Fermi surface are at 300 K, without spin–orbit coupling. The plasma frequency is Drude's, unscreened. All electrons are taken to have one mean free path λ, which isn't calculated. Correlations that make electrons heavier are left out."], "values": {"plasma_frequency_eV": 2.1, "rms_fermi_velocity_1e5_m_per_s": 4.0, "resistivity_times_mean_free_path_1e-16_ohm_m2": 44.9, "lowest_plasma_frequency_eV": 0.5, "highest_plasma_frequency_eV": 2.55, "resistivity_times_mean_free_path_along_best_axis_1e-16_ohm_m2": 30.8, "resistivity_times_mean_free_path_along_worst_axis_1e-16_ohm_m2": 506}, "structure": {"cell": {"a": 4.578, "c": 15.978}, "sites": [["La", "4e", 0, 0, 0.1187], ["Pd", "2c", "1/3", "2/3", 0.25], ["Pd", "4f", "1/3", "2/3", 0.5002], ["Sb", "2d", "1/3", "2/3", 0.75]], "relaxed_in": "r²SCAN", "starting_structure": "a calculated one from the Alexandria database"}, "ground_state": {"method": "r²SCAN", "program": "dft", "energy_above_hull_meV_per_atom": 67, "magnetic_order": "none"}, "notes_on_the_results": {"notes": ["The plasma frequency is 2.55 eV in the ab plane and 0.50 along c, with a root mean square of 2.10. On their own k-mesh, these sums have 0.26 states per eV and atom at the Fermi level.", "The resistivity times λ is 30.8 × 10⁻¹⁶ Ω m² in the ab plane and 506 along c, with a harmonic mean of 44.9."]}, "run_times": {"this_property": ["r²SCAN single point with band energies (12 atoms, 243 k-points, bands at 28 k-points): 17 s on 4 vCPUs (AMD EPYC).", "r²SCAN single point with band energies, 39 runs (12 atoms, 243 k-points): from 8 s (bands at 72 k-points) to 68 s (bands at 900 k-points) on 16 vCPUs, summing to 26 min.", "BoltzTraP2, band interpolation and Boltzmann transport, 6 runs (12 atoms, 8 bands): from 3 s (28 irreducible k-points) to 78 s (2,700 irreducible k-points) on 4 vCPUs (AMD EPYC), summing to 1.8 min.", "BoltzTraP2, band interpolation and Boltzmann transport, 2 runs (12 atoms, 8 bands): 5.3 min (7,644 irreducible k-points) and 28 min (15,264 irreducible k-points) on 32 vCPUs (Intel Xeon).", "Together these used 24 vCPU-hours."]}}